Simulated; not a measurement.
{"formula": "GeI3Br4", "space_group": "Amm2", "property": "orbital make-up of the electronic states", "method": {"name": "r²SCAN+rVV10, with Löwdin's projections of the states", "program": "our DFT code", "known_error": "In our tests on 61 crystals, our DFT code and VASP agreed within 0.05 eV on a centre and 1 point on a share nine times in ten, but another choice of orbitals often changes a share by 10 to 60% of itself, and typically moves a centre by 0.1 eV, or by 0.3 for an early metal's d and 0.7 for a metal's p."}, "notes": ["Our DFT code projects the states on free atoms' orbitals, made orthogonal by Löwdin's method, and our own script averages over energy, so counts and shares are approximate.", "A shell's centre is the mean energy of the middle 80% of its filled states, over all its element's atoms, and its marks are the means around their 10% and 90% points. Its count includes its share of the bonds, so a formally empty shell has one too.", "Energies are from the Fermi level, and states are counted down to −17 eV. A shell may have gaps between its marks, so its centre is a mean and needn't be a level. Weight in a distant band can pull a mark far out, and the centre too.", "Densities of states are of both spins, and are converged to about 5%, except beside narrow peaks and in dips. Those at the Fermi level are averaged over about 0.1 eV, so beside a steep edge they take in its tail.", "The rest of the states lies in shells that aren't named, such as most elements' outer s, or in no orbital, as between the atoms.", "These states are calculated without spin–orbit coupling, which would split Br 4p and I 5p."], "caution": "The crystal's structure or ground state is in some doubt; see the notes after the results.", "values": {"filled_shells": {"Ge 4s": {"electrons_per_atom": 1.2, "centre_eV": -11.21, "lower_mark_eV": -16.8, "upper_mark_eV": -9.2}, "Ge 4p": {"electrons_per_atom": 2.1, "centre_eV": null, "lower_mark_eV": null, "upper_mark_eV": -4.7}, "I 5p": {"electrons_per_atom": 5.0, "centre_eV": -2.75, "lower_mark_eV": -5.2, "upper_mark_eV": -1.1}, "Br 4p": {"electrons_per_atom": 5.2, "centre_eV": -3.34, "lower_mark_eV": -5.7, "upper_mark_eV": -2.3}}, "states_at_the_fermi_level_per_eV_per_atom": 0.062, "mean_states_per_eV_per_atom_in_ranges_from_the_fermi_level": {"−1.5 to 0 eV": 0.25, "−0.3 to 0 eV": 0.063, "0 to 0.3 eV": 0.068, "0 to 1.5 eV": 0.25}, "shares_at_the_fermi_level_percent": {"I 5p": 95, "Br 4p": 1, "the rest": 4}, "states_at_the_fermi_level_per_eV_per_atom_of_its_element": {"Ge 4s": 0.001, "Ge 4p": 0.0, "I 5p": 0.16, "Br 4p": 0.001}}, "structure": {"cell": {"a": 8.062, "b": 12.051, "c": 6.428}, "sites": [["Ge", "2a", 0, 0, 0], ["I", "2b", 0.5, 0, 0.3327], ["I", "4e", 0.5, 0.2412, 0.3452], ["Br", "4c", 0.2243, 0, 0.7821], ["Br", "4d", 0, 0.1545, 0.2057]], "relaxed_in": "r²SCAN+rVV10", "starting_structure": "a calculated one from the Alexandria database"}, "ground_state": {"method": "r²SCAN+rVV10", "program": "our DFT code", "energy_above_hull_meV_per_atom": 42, "magnetic_order": "none"}, "notes_on_the_results": {"notes": ["Part of Ge 4p lies far down, among the s bands, which pull its lower mark down to −15.8 eV, and can pull its centre too, which comes out at −7.80 eV, so neither is given as a value.", "Within 1.5 eV of the Fermi level the density of states, per eV and atom and averaged over about 0.1 eV, is highest (1.14) at +1.20 eV. It stays above half of that from +1.07 to +1.33 eV. Within 1.5 eV of the Fermi level it is lowest (0.062) at −0.35 eV.", "The remaining notes are on the crystal's structure and ground state.", "The crystal's relaxation began in space group Pm with 16 atoms in the primitive cell, and ended within 0.03 Å of the higher symmetry of space group Amm2.", "In our runs, under 1% of the halogen-rich crystals that began from a measured structure were metals without moments. So the real crystal may distort, split its valences or take moments, and have a gap, though HSE06 seldom opened one in such a metal's own structure."]}, "run_times": {"this_property": ["Our DFT code, r²SCAN+rVV10 single point with density of states (8 atoms, 180 k-points, 1,152-point k-mesh for the density of states): 66 s on 16 vCPUs (Intel Xeon)."]}}